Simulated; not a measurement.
{"formula": "Ho2OsGe2", "space_group": "C2/m", "property": "electron–phonon coupling and superconductivity", "method": {"name": "Harmonic phonons and their coupling to the electrons by linear response in r²SCAN, without spin–orbit coupling, and then the isotropic Eliashberg equations, with an assumed μ* of 0.13, the conventional value (arXiv:cond-mat/9604124), which we take at the phonons' root mean square energy", "program": "our DFT code", "known_error": "In our tests on 39 superconductors it gave 0.3 to 5.5 times the measured transition temperature, and typically 1.3 times, on 20 its λ was typically 1.5 times the value inferred from experiment, and a few metals that hardly superconduct, or don't, got transitions of up to 12 K, but no crystal in those tests has 4f moments."}, "notes": ["The mesh of phonons stands for a supercell 13 Å wide. The electrons' smearing of 0.4 eV, with which the phonons were calculated, can hide a weak charge-density wave. For the sums over the Fermi surface, the phonons and their coupling were interpolated onto a much denser mesh.", "Our own script gets the gap at 0 K, which is Δ and not 2Δ, from the isotropic transition by Mitrović's fit, the coherence length from that gap, and the penetration depth from λ and the plasma energy, as means over directions for a crystal without defects.", "The remaining notes are on the crystal's structure and ground state.", "Ho is calculated as trivalent, with its 4f electrons held in the core, so their moment and levels are left out. Its PAW file is pslibrary's, regenerated with an added f projector that was set by agreement with VASP.", "The ground state's values with spin–orbit coupling are our DFT code's without it, plus the changes that VASP finds in r²SCAN, since our DFT code can't add it with our PAW files that hold 4f electrons in the core."], "caution": "Some of these results are doubtful; see the notes after them.", "values": {"electron_phonon_coupling_lambda": 0.52, "lambda_by_the_element_that_moves": {"Ho": 0.25, "Os": 0.12, "Ge": 0.15}, "three_lowest_branches_share_of_lambda_percent": 24, "most_strongly_coupled_share_of_the_zone_that_gives_half_of_lambda_percent": 38, "superconducting_temperature_without_4f_moments_K": 1.0, "superconducting_temperature_at_other_mu_star_without_4f_moments_K": {"0.10": 1.7, "0.16": 0.56}, "superconducting_temperature_anisotropic_without_4f_moments_K": 1.2, "superconducting_temperature_by_mcmillans_formula_without_4f_moments_K": 1.2, "superconducting_temperature_by_allen_and_dynes_formula_without_4f_moments_K": 1.2, "superconducting_gap_without_4f_moments_meV": 0.16, "gap_spread_without_4f_moments_percent": 34, "london_penetration_depth_without_4f_moments_nm": 130, "coherence_length_without_4f_moments_nm": 190, "sommerfeld_coefficient_with_phonon_enhancement_mJ_per_K2_per_mol_of_formula_units": 9.6, "states_of_both_spins_at_fermi_level_per_eV_per_atom": 0.54, "plasma_energy_eV": 1.9, "root_mean_square_fermi_speed_1e6_m_per_s": 0.22, "coupling_weighted_logarithmic_mean_phonon_energy_meV": 12, "coupling_weighted_root_mean_square_phonon_energy_meV": 15, "lambda_times_mean_square_phonon_energy_meV2": 110, "phonon_energy_below_which_half_of_lambda_lies_meV": 11, "highest_phonon_energy_meV": 34}, "structure": {"cell": {"a": 10.698, "b": 4.272, "c": 10.04, "beta": 118.11}, "sites": [["Ho", "4i", 0.0032, 0, 0.1744], ["Ho", "4i", 0.1832, 0, 0.6155], ["Os", "4i", 0.2694, 0, 0.1312], ["Ge", "4i", 0.3575, 0, 0.9388], ["Ge", "4i", 0.4874, 0, 0.6244]], "relaxed_in": "r²SCAN", "starting_structure": "a calculated one from the Materials Project"}, "ground_state": {"method": "r²SCAN", "program": "our DFT code", "energy_above_hull_meV_per_atom": 0, "magnetic_order_without_4f_moments": "none"}, "notes_on_the_results": {"notes": ["The density of states is averaged over much less than 0.1 eV, and a mean over that range differs from it.", "The anisotropic transition temperature is from equations that let the gap vary over the Fermi surface, and follow the density of states away from the Fermi level. At a quarter of that temperature, the middle 90% of the states at the Fermi level have gaps of 0.15 to 0.21 meV, a spread of 34% of their mean.", "With an eighth of the points on the mesh for the Fermi surface, λ comes out within 1%, and the transition within 0.1 K. The full mesh's density of states is within 3% of the converged one. The phonons' own mesh wasn't refined. At q = (0, 0, 0.5), q = (0.5, 0.5, 0), q = (0.5, 0.5, −0.5), q = (0.5, 0.5, −1) and q = (1, 0, 0) in the reciprocal axes of the cell that is given, where a distortion would double the primitive cell, the phonons are merely interpolated, so an instability there could be missed.", "The Fermi level lies on a narrow peak, where the density of states is 34% above its mean over about 0.2 eV either way. The smeared phonons don't feel that peak, and scattering would wash it out, so λ may be too high. The 4f moments of Ho, which would break the pairs and could remove any transition, are left out. Spin–orbit coupling is left out, which may matter with Os."]}, "run_times": {"this_property": ["Our DFT code, r²SCAN single point (10 atoms, 72 k-points): 9 s on 4 vCPUs (Intel Xeon).", "Our DFT code, r²SCAN single point (10 atoms, 480 k-points): 16 s on 16 vCPUs (Intel Xeon).", "Our DFT code, r²SCAN relaxation (10 atoms, 225 k-points, 2 steps): 12 s on 16 vCPUs (Intel Xeon).", "Our DFT code, r²SCAN DFPT electron–phonon coupling with its ground state, Boltzmann resistivity and Eliashberg equations (10 atoms, 324 k-points, 12-point q-mesh, 6,144-point fine k- and q-mesh): 63 min on 60 vCPUs (Intel Xeon).", "Together these used 63 vCPU-hours."]}}